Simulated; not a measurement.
{"formula": "InAs", "space_group": "P6_3mc", "property": "point defect", "of": {"defect": "Se on As's site"}, "method": {"name": "r²SCAN+rVV10 supercell at one k-point, searched from several starting structures in PBEsol, corrected for its size, and set against HSE06's band edges", "program": "VASP 6.6.1, with our DFT code for the band edges and the permittivity, and pydefect 0.10.1 for the correction", "known_error": "Twenty donors' levels were 0.15 eV from measured ones on average, but the seven deeper than 0.1 eV were 0.4 off and the worst 1.4; formation energies were 0.5 eV off for Schottky and Frenkel pairs, nearly all in halides, and a like calculation of neutral oxygen vacancies was 0.8 eV off."}, "caution": "Some of these results are doubtful; see the notes after them.", "structure": {"cell": {"a": 4.291, "c": 7.054}, "sites": [["In", "2b", "1/3", "2/3", 0], ["As", "2b", "1/3", "2/3", 0.3743]], "relaxed_in": "r²SCAN+rVV10", "starting_structure": "a calculated one from the Open Quantum Materials Database"}, "values": {"host_band_gap_eV": 0.47, "stable_charges": [1, 0], "transition_levels": [{"charges": "+1/0", "above_valence_band_eV": 0.46, "below_conduction_band_eV": 0.0, "kind": "shallow donor"}], "formation_energy_with_fermi_level_at_valence_band_top_eV": {"+1": -0.42, "0": 0.04}, "formation_energy_with_fermi_level_in_mid_gap_eV": -0.19, "growth_for_these_energies": {"favours_the_defect": "most", "chemical_potentials_from_elements_at_0_K_eV": {"Se": -1.31, "As": -0.71}, "in_equilibrium_with": ["solid InSe from the Materials Project"]}}, "ground_state": {"method": "r²SCAN+rVV10", "program": "our DFT code", "energy_above_hull_meV_per_atom": 7, "magnetic_order": "none"}, "notes_on_the_results": {"notes": ["Charges from +1 to −1 were calculated, in a supercell of 48 atoms whose images lie 11.1 Å apart. There, at one mean-value k-point, away from Γ, VASP relaxed ten defect structures with PBEsol, and then, with r²SCAN+rVV10, the best at each charge that the defect held. A relaxation stops, often at its first step in the second functional, once it is predicted to gain under 4 meV more in the first or 8 meV in the second, and that gain is counted. One that runs out of steps may have up to 50 meV left. The size correction (after Kumagai and Oba) uses a static permittivity of 13.1 to 14.5 by axis, from our DFT code's perturbation theory with r²SCAN. That functional gives this crystal a direct gap of only 0.21 eV, so the permittivity is a rough one, from a coarse k-mesh that avoids the points of high symmetry.", "Aligned by the mean electrostatic potential, HSE06's valence-band top lies 0.14 eV below r²SCAN+rVV10's, and its conduction-band bottom 0.15 eV above r²SCAN+rVV10's, whose gap is 0.18 eV with the supercell's settings. Unless it is said below, a deep level stays put while those edges move, so its depth changes by that edge's shift.", "The level (+1/0) is shallow: no deeper state of its electron was found by a search that began in PBEsol, and a hydrogen-like model with a calculated band mass of 0.049 free-electron masses binds it by under 0.01 eV.", "At a charge of +1, it has 4 In at 2.74 Å, where As had 4 In at 2.63 Å.", "With the Fermi level at the valence-band top, the formation energy is 2.73 eV at a charge of −1. By these runs that charge is never stable, and in a larger cell the defect may not keep it.", "With the Fermi level less than 0.42 eV above the valence-band top its energy is below zero, so it would form until it had pushed the Fermi level back.", "With so narrow a gap in r²SCAN the bands are far from parabolic, so the band mass is rough, and so is a shallow level's depth. Only the nearest neighbours are listed, so longer bonds may be left out.", "The remaining notes are on the crystal's structure and ground state.", "The crystal lies 7 meV per atom above another structure of this formula, a measured one (COD 1537448) in space group F-43m.", "In r²SCAN+rVV10, a gap as narrow as this crystal's is often half the real one, or less."]}, "run_times": {"this_property": ["Our DFT code, r²SCAN single point, 2 runs (4 atoms): 6 s (108 k-points) and 10 s (486 k-points) on 4 vCPUs (Intel Xeon).", "Our DFT code, r²SCAN single point with band energies, 3 runs (4 atoms): from 6 s (245 k-points, bands at 3 k-points) to 14 s (245 k-points, bands at 112 k-points) on 4 vCPUs, summing to 28 s.", "Our DFT code, HSE06 single point (4 atoms, 196 k-points): 16 s on 16 vCPUs (AMD EPYC).", "Our DFT code, HSE06 single point with band energies (4 atoms, 196 k-points, bands at 3 k-points): 43 s on 16 vCPUs (AMD EPYC).", "Our DFT code, r²SCAN DFPT permittivity and Born charges with their ground state (4 atoms, 75 k-points): 95 s on 4 vCPUs (AMD EPYC).", "Our DFT code, r²SCAN DFPT Γ-point phonons with their ground state (4 atoms, 75 k-points): 3.8 min on 4 vCPUs (AMD EPYC).", "pydefect, finite-size charge corrections, 9 runs: 2 s each on 4 vCPUs (Intel Xeon), summing to 18 s.", "Its runs, timed or not, include those on the perfect crystal, and any on an element, but not those behind its hull of competing phases."]}}